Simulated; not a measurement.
{"formula": "C10H14CdN8O2", "space_group": "P-1", "property": "Bader charges", "method": {"name": "r²SCAN+rVV10, with Bader's analysis of the density", "program": "our DFT code", "known_error": "In our tests on over 100 crystals, our DFT code's and VASP's mean charges of an element differed by 0.01 e in the median, and by about 0.3 e at most, in perchlorates, where our DFT code's match a calculation with all the electrons."}, "notes": ["Sites are numbered by element in the order of the structure's list, and are given only where an element's atoms differ by 0.05 e or more.", "A Bader charge is not an oxidation state: in a salt it's usually smaller, and in an alloy it also counts how the atoms share the space.", "Our own script averages the atoms' charges, and gives any maximum of the density on a bond between two like atoms of a non-metal or metalloid to those atoms.", "The remaining notes are on the crystal's structure and ground state.", "The gap in r²SCAN+rVV10 is typically 20 to 30% too narrow, by our tests."], "structure": {"cell": {"a": 6.325, "b": 7.507, "c": 8.085, "alpha": 98.9, "beta": 104.1, "gamma": 104.77}, "sites": [["Cd", "1a", 0, 0, 0], ["C", "2i", 0.1452, 0.8107, 0.5404], ["C", "2i", 0.2047, 0.6296, 0.9028], ["C", "2i", 0.2535, 0.3365, 0.8645], ["C", "2i", 0.457, 0.1235, 0.2981], ["C", "2i", 0.4018, 0.6794, 0.4057], ["O", "2i", 0.258, 0.1322, 0.2764], ["N", "2i", 0.1627, 0.762, 0.9663], ["N", "2i", 0.258, 0.1876, 0.8899], ["N", "2i", 0.257, 0.4942, 0.8202], ["N", "2i", 0.3723, 0.7939, 0.5552], ["H", "2i", 0.0233, 0.6718, 0.5231], ["H", "2i", 0.0903, 0.8686, 0.4272], ["H", "2i", 0.1486, 0.9048, 0.6582], ["H", "2i", 0.3003, 0.5313, 0.3834], ["H", "2i", 0.4184, 0.3111, 0.5691], ["H", "2i", 0.3445, 0.7304, 0.2884], ["H", "2i", 0.5047, 0.0433, 0.1953]], "relaxed_in": "r²SCAN+rVV10", "starting_structure": "a measured one from the Crystallography Open Database"}, "values": {"mean_charges_e": {"Cd": 1.42, "C": 1.14, "O": -1.25, "N": -1.41, "H": 0.07}, "charges_of_unlike_sites_e": {"C1": 0.33, "C2": 1.8, "C3": 1.78, "C4": 1.49, "C5": 0.32, "N1": -1.41, "N2": -1.4, "N3": -1.53, "N4": -1.31, "H1": 0.03, "H2": 0.06, "H3": 0.09, "H4": 0.05, "H5": 0.07, "H6": 0.06, "H7": 0.11}, "mean_basin_volumes_Å3": {"Cd": 14.3, "C": 7.9, "O": 16.8, "N": 16.9, "H": 6.2}}, "ground_state": {"method": "r²SCAN+rVV10", "program": "our DFT code", "energy_above_hull_meV_per_atom": 215, "magnetic_order": "none"}, "notes_on_the_results": {"notes": ["The remaining notes are on the crystal's structure and ground state.", "Its volume ends 10% smaller and its cell's c ends 6% shorter than in the measured structure from which it began. The calculation leaves out thermal and zero-point expansion."]}, "run_times": {"this_property": ["Our DFT code, r²SCAN+rVV10 single point with Bader charges (35 atoms, 120 k-points): 19 s on 16 vCPUs (AMD EPYC)."]}}